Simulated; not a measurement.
{"formula": "Zr6ZnSn2", "space_group": "P-62m", "property": "relaxed structure and formation energy", "method": {"name": "r²SCAN", "program": "dft", "known_error": "On alloys and other crystals with few anions or none in our tests, it missed measured formation enthalpies by 0.05 eV per atom and volumes by 1.5% on average. Its competing phases and elements may have used any of our builds. Put on one zero, their energies agreed within 0.13 meV per atom in nine of ten, but about one magnetic run in fifty ended in another state."}, "notes": ["A learned potential took the relaxation's first steps, and DFT finished it. No distortion of lower symmetry was looked for, except any that an order of spins or orbitals brings, so the crystal may be unstable against one.", "The values with spin–orbit coupling rest on a further run, with no atom moved. All the others leave it out.", "The hull is built from a list of measured and predicted phases of these elements, in the same method. Most of those were relaxed by a learned potential and then loosely by DFT, which in a few left the potential's cell as it was.", "In our tests the cohesive energies of 22 transition metals missed by 0.4 eV per atom on average, and a compound carries its elements' errors in proportion.", "The states at the Fermi level are averaged over about 0.1 eV.", "A label such as Zr1 counts that element's sites, in the structure's order.", "The formation energy is relative to ω-Zr (lower in r²SCAN than its usual form), hcp Zn and grey Sn.", "Our list of phases has no other structure of this formula, so none was compared.", "r²SCAN puts grey tin, the reference for Sn, about 0.1 eV per atom too far below white tin, the metal (against the real difference in Mehl et al., arXiv:2010.07168). So a metal's formation energy can be about 0.1 eV too high for each Sn atom, as our fit to measured intermetallics also finds, with a wide scatter. That changes its energy above the hull only where elemental Sn is a competing phase."], "structure": {"cell": {"a": 7.788, "c": 3.8}, "sites": [["Zr", "3f", 0.399, 0, 0], ["Zr", "3g", 0.7518, 0, 0.5], ["Zn", "1a", 0, 0, 0], ["Sn", "2d", "1/3", "2/3", 0.5]], "relaxed_in": "r²SCAN", "before_relaxation": {"source": "a calculated one from the Alexandria database", "space_group": "P-62m", "cell": {"a": 7.826, "c": 3.787}, "sites": [["Zr", "3f", 0.3983, 0, 0], ["Zr", "3g", 0.7493, 0, 0.5], ["Zn", "1a", 0, 0, 0], ["Sn", "2d", "1/3", "2/3", 0.5]]}}, "values": {"formation_energy_eV_per_atom": -0.436, "energy_above_hull_meV_per_atom": 17, "cohesive_energy_eV_per_atom": 5.12, "band_gap_eV": 0.0, "states_at_fermi_level_per_eV_per_atom": 0.93, "unenhanced_sommerfeld_coefficient_mJ_per_K2_per_mol_of_atoms": 2.2, "density_g_per_cm3": 7.07, "volume_Å3_per_atom": 22.18, "magnetic_order": "none", "formation_energy_with_spin_orbit_eV_per_atom": -0.438, "band_gap_with_spin_orbit_eV": 0.0, "states_at_fermi_level_with_spin_orbit_per_eV_per_atom": 0.93, "dimensions_of_bonding": 3, "is_polar": false, "nearest_neighbours_Å": {"Zr–Zn": 2.71, "Zr–Sn": 2.98}, "neighbours": {"Zr1": "4 Sn at 3.05 Å, 1 Zn at 3.11 Å and 6 Zr (4 at 3.32 and 2 at 3.34 Å)", "Zr2": "2 Zn at 2.71 Å (89° apart), 2 Sn at 2.98 Å and 8 Zr (4 at 3.32, 2 at 3.34 and 2 at 3.35 Å)", "Zn": "9 Zr (6 at 2.71 and 3 at 3.11 Å)", "Sn": "9 Zr (3 at 2.98 and 6 at 3.05 Å)"}, "shortest_distances_of_other_pairs_Å": {"Zn–Zn": 3.8, "Sn–Sn": 3.8}, "lowest_mixture_of_other_formulas": [{"formula": "Zr5ZnSn3", "space_group": "P6_3/mcm", "share_of_atoms": 0.667, "formation_energy_eV_per_atom": -0.644, "structure_is_from": "the Materials Project"}, {"formula": "Zr", "share_of_atoms": 0.259}, {"formula": "ZrZn", "space_group": "Pm-3m", "share_of_atoms": 0.074, "formation_energy_eV_per_atom": -0.322, "structure_is_from": "the Materials Project"}], "energy_above_that_mixture_meV_per_atom": 17}, "notes_on_the_results": {"notes": ["No lower state came from starting with parallel or opposed spins. The first, coarse run had moments, which died in the relaxation."]}, "run_times": {"relaxation_and_ground_state": ["The learned potential PET-MAD, first guess at the structure, which DFT may not use (9 atoms): 15 s on 4 vCPUs (AMD EPYC).", "r²SCAN single point, 14 runs (9 atoms): from 9 s (250 k-points, light settings) to 41 s (225 k-points, spin-polarised, light settings) on 4 vCPUs (AMD EPYC), summing to 5.4 min.", "r²SCAN single point, 4 runs (18 atoms, spin-polarised, light settings): from 16 s (5×5×5 k-mesh) to 19 s (162 k-points) on 16 vCPUs (AMD EPYC), summing to 72 s.", "r²SCAN relaxation, 2 runs (9 atoms, 250 k-points, spin-polarised, 6 steps): 17 to 20 s each on 16 vCPUs (AMD EPYC).", "r²SCAN single point with band energies (9 atoms, 250 k-points, bands at 128 k-points): 11 s on 16 vCPUs (AMD EPYC).", "r²SCAN single point with density of states (9 atoms, 128 k-points, 1,024-point k-mesh for the density of states): 27 s on 4 vCPUs (AMD EPYC).", "r²SCAN+SOC single point with density of states (9 atoms, 128 k-points, 1,024-point k-mesh for the density of states): 26 s on 16 vCPUs (AMD EPYC).", "Together these used 63 vCPU-minutes."]}}